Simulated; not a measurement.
{"formula": "SrReF6", "space_group": "Fm-3m", "property": "altermagnetism and spin splitting", "method": {"name": "r²SCAN", "program": "dft", "known_error": "Its classing of a given order agreed with a second analysis for all 137 antiferromagnets in our tests, so it is as sure as the calculated order and structure."}, "notes": ["These values belong to the calculated collinear order, which may well not be the real one, and another order would have others.", "The values leave out spin–orbit coupling.", "The remaining notes are on the crystal's structure and ground state.", "With spin–orbit coupling a gap in r²SCAN is usually too narrow, so it needn't be nearer the real one than the gap without.", "The magnetic orders were compared without spin–orbit coupling, which is strong on Re, and can change which is lowest.", "r²SCAN can choose the wrong magnetic order, or give one to a crystal that really has none."], "caution": "The crystal's structure or ground state is in some doubt; see the notes after the results.", "structure": {"cell": {"a": 8.728}, "sites": [["Sr", "4a", 0, 0, 0], ["Re", "4b", 0.5, 0.5, 0.5], ["F", "24e", 0.2757, 0, 0]], "relaxed_in": "r²SCAN", "starting_structure": "a calculated one, made by putting other elements into a structure from the Materials Project or the Crystallography Open Database and relaxing it with the learned potential PET-OMat"}, "values": {"is_altermagnet": false, "largest_spin_moment_within_a_sphere_μB": 1.49}, "ground_state": {"method": "r²SCAN", "program": "dft", "energy_above_hull_meV_per_atom": 0, "magnetic_order": "antiferromagnetic"}, "notes_on_the_results": {"notes": ["In the calculated order, spins are opposed in 2/3 of the Re–Re pairs at 6.17 Å and in none at 8.73 Å. The real crystal's pattern can be another.", "It isn't an altermagnet, since a translation takes one spin's atoms to the other's, which makes the two spins' bands the same at every k-point. None of the orders that were searched is one.", "The remaining notes are on the crystal's structure and ground state.", "Without a U, the gap in r²SCAN of a compound with moments on an open d shell can be several times too narrow."]}}